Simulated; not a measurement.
{"formula": "La2PdPt4Si3", "space_group": "P-4m2", "property": "optical response and colour of a metal", "method": {"name": "r²SCAN", "program": "dft", "known_error": "In our tests on 21 metals, its reflectance near 633 nm missed the measured one by 4 percentage points in the median, but by 19 to 28 in copper, TiN and AuAl₂, and in an earlier test by 38 in VN."}, "notes": ["The spectrum is that of independent particles, without local fields or spin–orbit coupling. The free electrons' damping isn't calculated, but taken as 0.1 eV. The transitions between bands are smeared by 0.1 eV, and their lifetimes, which would smooth peaks and dips, are left out.", "A reflectance is a flat surface's at normal incidence, and the colour is that of its mirror reflection in daylight. They and ε are means over polarisations. The film is free-standing and has that mean ε, and the sunlight is AM1.5G. The sphere is far smaller than the wavelength, and a value for a range is a mean over photon energy.", "r²SCAN misplaces the f levels of La, so the transitions from or to them are unreliable.", "The lowest plasmon is taken as the first energy at which ε₁ rises through zero with an ε₂ under 2, or under 5 if that zero is sharp. The strongest peak of energy loss can lie far higher. Over 8 eV ε₁ often grazes zero, so the plasmon can be many eV wide, and another zero could have counted. Its energy hasn't been tested against measurement."], "values": {"unscreened_plasma_energy_of_free_electrons_eV": 4.23, "least_unscreened_plasma_energy_over_polarisations_eV": 2.61, "polarisation_of_plasmon_and_onset": "across c", "lowest_plasmon_eV": 14.73, "interband_onset_eV": null, "reflectance_percent": {"450 nm": 45, "550 nm": 50, "633 nm": 49, "650 nm": 49}, "permittivity_at_633_nm": {"ε1": 0.42, "ε2": 15}, "interband_ε2": {"0.5 eV": 66, "0.75 eV": 32, "1 eV": 29, "1.25 eV": 22, "1.5 eV": 17, "2 eV": 15, "3 eV": 10, "5 eV": 8.6}, "colour_CIELAB": {"L*": 75, "a*": -1, "b*": 4, "C*": 4}, "sunlight_absorbed_by_an_opaque_piece_percent": 44, "daylight_through_a_10_nm_film_percent": 30, "width_of_hyperbolic_range_eV": 0.0, "absorption_of_a_small_sphere_in_water_um2_per_um3": {"400 to 700 nm": 20, "700 to 1350 nm": 7.3}, "mean_interband_ε2_from_800_to_2500_nm": 29}, "structure": {"cell": {"a": 4.272, "c": 10.264}, "sites": [["La", "2g", 0, 0.5, 0.2414], ["Pd", "1a", 0, 0, 0], ["Pt", "1c", 0.5, 0.5, 0.5], ["Pt", "1d", 0, 0, 0.5], ["Pt", "2g", 0, 0.5, 0.8519], ["Si", "1b", 0.5, 0.5, 0], ["Si", "2g", 0, 0.5, 0.6227]], "relaxed_in": "r²SCAN", "starting_structure": "a calculated one from the Alexandria database"}, "ground_state": {"method": "r²SCAN", "program": "dft", "energy_above_hull_meV_per_atom": 80, "magnetic_order": "none"}, "notes_on_the_results": {"notes": ["The free electrons' plasma energy is 4.23 eV (4.8 across c and 2.6 along c). The plasmon is given for light polarised across c, where the crystal conducts best. That polarisation's ε₁ first rises through zero at 1.74 eV, but with an ε₂ of 14 that is too damped to count as a plasmon. The lowest zero that is sharp, or has little loss, is the plasmon at 14.73 eV.", "Up to 8 eV, the mean ε₂ of the transitions between bands has a local peak of 10 at 4.4 eV. For light polarised across c, the ε₂ of the transitions between bands is already over 1 at 0.3 eV, the lowest energy that is looked at, so no onset is given. A clear window, in which it stays under 1 just above the plasmon, is looked for only where the plasmon lies under 5 eV.", "Between 0.5 and 5 eV, a small sphere of it in water absorbs with its most prominent peak at 3.20 eV, where its cross-section for each volume is 35 μm² per μm³ and ε is −0.05 + 7.8i for the polarisation that absorbs most. By 5 eV that cross-section has risen further, to 52. The sphere's plasmon needs ε₁ near −3.5 and a small ε₂.", "From 2.18 eV to 3.03 eV, ε₁ is negative for one polarisation and positive for another, and that is the widest of several such stretches. But to count as hyperbolic it has to be larger in size than ε₂ in both, and no such range is 0.05 eV wide. Within that stretch it comes nearest at 2.76 eV, where ε is −1.1 + 11i across c and 1.4 + 11i along c."]}, "run_times": {"this_property": ["r²SCAN single point with independent-particle optics (10 atoms, 294 k-points, 147-point k-mesh for the optics, 170 bands, k·p interpolation between the k-points): 2.9 min on 4 vCPUs (Intel Xeon)."]}}